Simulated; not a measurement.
{"formula": "La2Mg4PdAg", "space_group": "Amm2", "property": "optical response and colour of a metal", "method": {"name": "r²SCAN", "program": "dft", "known_error": "In our tests on 21 metals, its reflectance near 633 nm missed the measured one by 4 percentage points in the median, but by 19 to 28 in copper, TiN and AuAl₂, and in an earlier test by 38 in VN."}, "notes": ["The spectrum is that of independent particles, without local fields or spin–orbit coupling. The free electrons' damping isn't calculated, but taken as 0.1 eV. The transitions between bands are smeared by 0.1 eV, and their lifetimes, which would smooth peaks and dips, are left out.", "A reflectance is a flat surface's at normal incidence, and the colour is that of its mirror reflection in daylight. They and ε are means over polarisations. The film is free-standing and has that mean ε, and the sunlight is AM1.5G. The sphere is far smaller than the wavelength, and a value for a range is a mean over photon energy.", "r²SCAN misplaces the f levels of La, so the transitions from or to them are unreliable.", "The lowest plasmon is taken as the first energy at which ε₁ rises through zero with an ε₂ under 2, or under 5 if that zero is sharp. The strongest peak of energy loss can lie far higher. Over 8 eV ε₁ often grazes zero, so the plasmon can be many eV wide, and another zero could have counted. Its energy hasn't been tested against measurement."], "values": {"unscreened_plasma_energy_of_free_electrons_eV": 3.16, "least_unscreened_plasma_energy_over_polarisations_eV": 2.55, "polarisation_of_plasmon_and_onset": "along b", "lowest_plasmon_eV": 10.66, "interband_onset_eV": null, "reflectance_percent": {"450 nm": 64, "550 nm": 65, "633 nm": 66, "650 nm": 66}, "permittivity_at_633_nm": {"ε1": -11, "ε2": 21}, "interband_ε2": {"0.5 eV": 61, "0.75 eV": 47, "1 eV": 32, "1.25 eV": 27, "1.5 eV": 32, "2 eV": 20, "3 eV": 6.6, "5 eV": 5.0}, "plasmonic_quality_−ε1/ε2_at_633_nm": 0.53, "colour_CIELAB": {"L*": 85, "a*": 1, "b*": 2, "C*": 2}, "sunlight_absorbed_by_an_opaque_piece_percent": 36, "daylight_through_a_10_nm_film_percent": 26, "width_of_hyperbolic_range_eV": 0.0, "absorption_of_a_small_sphere_in_water_um2_per_um3": {"400 to 700 nm": 22, "700 to 1350 nm": 4.7}, "mean_interband_ε2_from_800_to_2500_nm": 38}, "structure": {"cell": {"a": 8.306, "b": 4.49, "c": 10.54}, "sites": [["La", "2a", 0, 0, 0], ["La", "2b", 0.5, 0, 0.1155], ["Mg", "4c", 0.1896, 0, 0.7101], ["Mg", "4c", 0.2984, 0, 0.4047], ["Pd", "2a", 0, 0, 0.2786], ["Ag", "2b", 0.5, 0, 0.8284]], "relaxed_in": "r²SCAN", "starting_structure": "a calculated one from the Open Quantum Materials Database"}, "ground_state": {"method": "r²SCAN", "program": "dft", "energy_above_hull_meV_per_atom": 2, "magnetic_order": "none"}, "notes_on_the_results": {"notes": ["The free electrons' plasma energy is 3.16 eV (2.8 along a, 4.0 along b and 2.5 along c). The plasmon is given for light polarised along b, where the crystal conducts best. That polarisation's ε₁ first rises through zero at 3.72 eV, but with an ε₂ of 4.4 that is too damped to count as a plasmon. With such a loss a zero counts only if its width is under a fifth of its energy, and this one's width is 0.91 eV. The lowest zero that is sharp, or has little loss, is the plasmon at 10.66 eV.", "Up to 8 eV, the mean ε₂ of the transitions between bands has a local peak of 6.4 at 4.0 eV. For light polarised along b, the ε₂ of the transitions between bands is already over 1 at 0.3 eV, the lowest energy that is looked at, so no onset is given. A clear window, in which it stays under 1 just above the plasmon, is looked for only where the plasmon lies under 5 eV.", "At 633 nm, depending on the polarisation, it reflects 63% along a, 67% along b and 68% along c, a contrast of 5 points.", "Between 0.5 and 5 eV, a small sphere of it in water absorbs with its most prominent peak at 3.44 eV, where its cross-section for each volume is 71 μm² per μm³ and ε is −2.1 + 4.3i for the polarisation that absorbs most. By 5 eV that cross-section has risen further, to 100. The sphere's plasmon needs ε₁ near −3.5 and a small ε₂.", "From 0.32 eV to 1.61 eV, ε₁ is negative for one polarisation and positive for another, and that is the widest of several such stretches. But to count as hyperbolic it has to be larger in size than ε₂ in both, and no such range is 0.05 eV wide. Within that stretch it comes nearest at 1.27 eV, where ε is −1.7 + 24i along a, −9.2 + 27i along b and 11 + 33i along c."]}, "run_times": {"this_property": ["r²SCAN single point with independent-particle optics (8 atoms, 288 k-points, 144-point k-mesh for the optics, 135 bands, k·p interpolation between the k-points): 1.8 min on 4 vCPUs (AMD EPYC)."]}}